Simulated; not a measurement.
{"formula": "Li4PbFeO6", "space_group": "C2", "property": "lattice thermal conductivity", "of": {"temperature_K": 300}, "method": {"name": "harmonic phonons by finite displacements in r²SCAN+U", "program": "Our DFT code for the forces and phonopy 4.13 for the interpolation, with our own scripts for the force constants and sums", "known_error": "In our tests of r²SCAN, 11 of 136 crystals with a measured structure had an imaginary mode, and in 7 crystals whose lowest mode was at 20i to 73i cm⁻¹, VASP's lay within 9 cm⁻¹ of it."}, "notes": ["Its magnetic state has less symmetry than its space group, as has any distortion that comes with it, which can split modes, and where it makes two kinds of one named point, the softer is listed.", "Wavevectors q are in the reciprocal axes of the conventional cell.", "The vibrations are calculated without spin–orbit coupling, which can shift them with such heavy atoms.", "The remaining notes are on the crystal's structure and ground state.", "In our tests on oxides, the gap in r²SCAN with a U missed measured ones by 0.5 eV on average, and was about as often too wide as too narrow.", "r²SCAN+U can choose the wrong magnetic order, or give one to a crystal that really has none."], "caution": "Some of these results are doubtful; see the notes after them.", "values": {"conductivity_W_per_m_K": null}, "structure": {"cell": {"a": 5.163, "b": 9.346, "c": 5.09, "beta": 107.3}, "sites": [["Li", "2a", 0, 0, 0], ["Li", "2a", 0, 0.3071, 0], ["Li", "2a", 0, 0.6244, 0], ["Li", "2b", 0, 0.1505, 0.5], ["Pb", "2b", 0, 0.8136, 0.5], ["Fe", "2b", 0, 0.4878, 0.5], ["O", "4c", 0.2256, 0.4878, 0.2786], ["O", "4c", 0.2336, 0.3407, 0.743], ["O", "4c", 0.2338, 0.6439, 0.7443]], "relaxed_in": "r²SCAN+U (U = 2.5 eV on Fe)", "starting_structure": "a calculated one from the Open Quantum Materials Database"}, "ground_state": {"method": "r²SCAN+U", "program": "our DFT code", "energy_above_hull_meV_per_atom": 36, "magnetic_order": "antiferromagnetic"}, "notes_on_the_results": {"notes": ["No conductivity was calculated, since the Boltzmann equation needs every phonon to be real.", "There are imaginary modes at 8 of the 8 wavevectors that were calculated. The lowest calculated mode is 183i cm⁻¹ at q = (0, 0, 1/2). It has 82% of its kinetic energy on O and 14% on Li. O moves furthest. So the crystal would distort at 0 K, unless zero-point motion prevents it. Heat can make such a structure stable, which harmonic phonons can't show."]}, "run_times": {"this_property": ["Our DFT code, r²SCAN+U single point, 325 runs (spin-polarised): from 22 s (24 atoms, 256 k-points) to 3.6 min (48 atoms, 128 k-points) on 16 vCPUs, summing to 9.5 h.", "Our DFT code, PBEsol+U single point, 4 runs (24 atoms, spin-polarised): from 8 s (50 k-points) to 61 s (192 k-points) on 16 vCPUs, summing to 2.2 min.", "Our DFT code, PBEsol+U single point, 2 runs (24 atoms, 24 k-points, spin-polarised, light settings): 30 to 41 s each on 4 vCPUs (Intel Xeon).", "Our DFT code, PBEsol+U search for the lowest filling of the orbitals, 2 runs (24 atoms, 12 k-points, spin-polarised, light settings): 8 to 16 s each on 4 vCPUs (Intel Xeon).", "Our DFT code, PBEsol+U relaxation (24 atoms, 90 k-points, spin-polarised, 12 steps): 1.9 min on 16 vCPUs (Intel Xeon).", "Our DFT code, PBEsol+U single point with band energies, 3 runs (24 atoms, 196 k-points, spin-polarised): from 44 s (bands at 76 k-points) to 96 s (bands at 308 k-points) on 16 vCPUs (Intel Xeon), summing to 3.1 min.", "Our DFT code, PBEsol+U DFPT permittivity and Born charges with their ground state (24 atoms, 108 k-points, further k-points of its own for the field's response, spin-polarised): 2.4 min on 16 vCPUs (Intel Xeon).", "phonopy, phonon spectrum and thermal properties from given force constants (12 atoms): 25 s on 4 vCPUs (Intel Xeon).", "phonopy, phonon density of states from given force constants (12 atoms): 11 s on 4 vCPUs (Intel Xeon).", "Together these used 155 vCPU-hours."]}}